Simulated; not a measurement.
{"formula": "Zn2MoO4(SeO3)", "space_group": "P2_1", "property": "the gap in a hybrid made for molecules, with unscreened exchange at long range", "method": {"name": "a long-range corrected hybrid, starting from the crystal as relaxed in r²SCAN", "program": "dft", "settings": {"hybrid": "LC-wPBE"}, "run_in": "LC-ωPBE", "as_run": ["The DFT code calculated the crystal as relaxed in r²SCAN, with no atom moved, in LC-ωPBE, which has no exact exchange at short range and 100% at long range, on PBE."], "in_general": "CAM-B3LYP (Yanai et al., 2004) and LC-ωPBE (Vydrov and Scuseria, 2006) lack a crystal's screening. Spin–orbit coupling and zero-point motion are left out. Allowing for those, in our tests CAM-B3LYP's gaps were 1 to 3 eV too wide in semiconductors and main-group oxides, and LC-ωPBE's 4 to 5, reaching 5 and 7 with partly filled d shells. CAM-B3LYP was within about 1 eV in alkali halides and alkaline-earth fluorides. The DFT code gives the levels and the moments. Our own scripts find the band edges, taking levels between the k-mesh's points from a like hybrid of shorter range."}, "notes": ["The DFT code calculated the crystal as relaxed in r²SCAN, with no atom moved, in LC-ωPBE, which has no exact exchange at short range and 100% at long range, on PBE."], "structure": {"cell": {"a": 5.146, "b": 8.321, "c": 7.228, "beta": 98.66}, "sites": [["Zn", "2a", 0.0345, 0, 0.2726], ["Zn", "2a", 0.4394, 0.1767, 0.9853], ["Mo", "2a", 0.4272, 0.665, 0.4836], ["Se", "2a", 0.0391, 0.8783, 0.8854], ["O", "2a", 0.1664, 0.3426, 0.9512], ["O", "2a", 0.2043, 0.6993, 0.8799], ["O", "2a", 0.2206, 0.514, 0.5517], ["O", "2a", 0.2522, 0.846, 0.4498], ["O", "2a", 0.2594, 0.9773, 0.0489], ["O", "2a", 0.2946, 0.1869, 0.338], ["O", "2a", 0.478, 0.109, 0.7327]], "relaxed_in": "r²SCAN", "starting_structure": "a measured one from the Crystallography Open Database"}, "values": {"band_gap_by_LC-ωPBE_in_eV": 10.78}, "notes_on_the_results": {"notes": ["Band gap (LC-ωPBE): 10.78 eV, direct, at Γ. r²SCAN's own gap is 4.16 eV, and direct."]}, "run_times": {"this_calculation": ["LC-ωPBE single point (22 atoms, 20 k-points): 2.1 min on 16 vCPUs (AMD EPYC).", "The DFT code, double-range-separated hybrid single point with band energies (22 atoms, 20 k-points, bands at 7 k-points): 97 s on 16 vCPUs (AMD EPYC).", "Together these used 60 vCPU-minutes."]}}